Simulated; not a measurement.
{"material": "amorphous SiO₂/largely crystalline HfO₂ with an oxide layer of 75% Ta and 25% Y", "family": "dipole layers between amorphous silica and largely crystalline hafnia", "design": {"dopant": "Ta", "codopant": "Y", "share": 25}, "added_cations_1e14_per_cm2": {"Ta": 5.44, "Y": 1.81}, "method": "Learned potentials made this structure. NEP89 quenched the two films, and PET-MAD relaxed them, and then, with every mass set to 25 u, melted the middle of the stack at 5000 K, held it at 3200 K for 4.5 ps, cooled it to 1400 K in 9 ps and then to 100 K, and relaxed it. r²SCAN in our DFT code at 500 eV (PAW, Γ point, dipole correction) then relaxed it for up to 12 steps, towards 0.12 eV/Å. Atoms tagged 0 stayed where the potentials put them, and those tagged 2 moved as one body. The undoped stacks' and crystalline oxides' values were calculated beforehand in our DFT code, with the same PAW files. A threshold shift is the vacuum step of a blank, which is the same stack with a layer of HfO₂, less this stack's.", "check_against_measurements": {"summary": "This method missed its check against measured shifts twice. At first, against the stack with no layer, only three of La, Al, Y, Mg and Sc had the right sign, where four were asked. The blank was brought in after that, and Ti, Ta, Sr and three lanthanides were tried, the last with Y standing in for them in the melt. Differences between layers were then 0.32 V off (root mean square), where 0.25 was allowed and predicting no change gives 0.44. Against the blank, ten of the 11 shifts were too negative, and two of the three measured as positive weren't reproduced. The most negative shift was about twice the largest reported for it, and for the four new elements with negative measured shifts, differences were no better than predicting none. So the check supports a large change's direction, and not its size. Most measured doses are unknown, and two values are inferred from abstracts. The other elements, and the gap, thickness and energy, are unchecked.", "properties": {"threshold shift": {"bar": "missed, with differences between layers 0.32 V off, where 0.25 was allowed and predicting no change gives 0.44, and two of three measured positive shifts not reproduced", "least_change_taken_as_resolved": "0.75 V"}}}, "limits": "There is no silicon channel, gate metal or fixed charge, and the layer was put at the interface by hand. The potentials have no explicit long-range electrostatics. PET-MAD's energies favour large dipoles more than r²SCAN's do, so it probably exaggerates differences between layers. The slab's free faces can set its gap. The melt's height is fixed by an assumed volume for each oxide, which the added thickness mostly repeats.", "zero_of_the_shifts": "The blank only adds HfO₂ to HfO₂, which should shift nothing, yet its vacuum step lies 0.26 ± 0.05 V from that of the stack with no layer, for an unknown cause. So the zero of these shifts is unsure by about that much, and those from the blank were mostly more negative than the measured ones. This layer's mean shift is negative from the blank and positive from the stack with no layer, so the calculation doesn't show which way it moves a threshold.", "cells": 126, "threshold_shift_V": {"mean": -0.207, "standard_error": 0.069}, "added_thickness_angstrom": {"mean": 3.146, "standard_error": 0.023}, "slab_gap_r2SCAN_plus_HSE06_opening_eV": {"mean": 4.767, "standard_error": 0.045}, "energy_per_cation_from_crystalline_oxide_eV": {"mean": 0.069, "standard_error": 0.029}, "single_cells_shifts_V": [-0.12, -1.74, -0.25, -0.76, -0.79, 0.09, 0.12, 0.04, -1.02, -0.2, -0.88, -0.22, -0.69, -0.39, -0.99, -1.1, -0.62, 0.9, 0.04, -0.69, 1.21, 0.03, -0.77, -0.35, -0.71, 0.03, -0.15, 0.63, 0.6, -0.37, 0.67, 0.69, 0.45, -1.17, 0.02, 0.42, 0.12, -0.94, 0.54, -0.83, 0.07, 0.01, 1.41, -0.02, -1.02, 1.08, -0.72, 0.05, 1.25, -1.11, -0.08, -0.3, -0.09, -0.2, -1.32, -0.96, -1.18, -1.57, -0.2, 1.48, 0.03, -0.3, -0.83, 0.34, 0.57, -0.19, 0.08, 0.67, 0.42, 0.67, 0.52, 0.63, 0.0, -1.82, -0.83, -0.34, -0.1, 0.02, -0.06, -0.71, -0.8, -1.44, 0.59, -0.25, -0.18, 0.43, 0.07, 0.64, -0.34, -0.56, -0.86, 0.86, 0.84, -1.25, -0.18, 0.41, -0.32, -1.65, -1.02, -1.25, 0.81, 0.2, 0.54, -1.0, -0.92, -0.27, -2.07, -0.81, -0.73, -0.08, 0.49, 0.38, -1.79, 0.59, -0.33, 0.62, -0.04, -0.06, -2.77, 0.45, -0.13, 0.25, -1.43, 0.68, 0.77, 0.57], "report": "Means over 126 cells, each ± its standard error. Learned potentials melted, quenched and relaxed them, and r²SCAN relaxed their middles further.\nLeft out: 2 because the gap was under 0.2 eV.\nThreshold shift from the blank: −0.21 ± 0.07 V. Single cells scatter by 0.78 V, with quartiles of −0.79, −0.12 and +0.42 V.\nThat is a dipole of −0.08 ± 0.03 D for each added cation, counted positive where the hafnia's side is positive.\nFrom the stack with no layer, the shift would be +0.06 ± 0.07 V. The check against measurements didn't settle which zero is better. Of its oxygens, 23% also bind Si and 56% Hf. Its depths have a standard deviation of 1.8 Å.\nY: effective coordination number 5.2, with Y–O bonds of 2.26 Å. Of its oxygens, 32% also bind Si and 49% Hf. Its depths have a standard deviation of 1.5 Å.\nAgainst the stack with no layer, Si–O–Si bridges change by −0.7 ± 0.2 a cell, and oxygens on just one Si by +1.6 ± 0.4. Against the blank, whose HfO₂ itself opens about two bridges, they change by +1.3 ± 0.2 and −2.5 ± 0.3.\nThickness added to the stack with no layer: +3.15 ± 0.02 Å. The melt was held 3.07 Å taller, by an assumed 42.4 Å³ for each added cation with its oxygen, so this thickness mostly repeats an input.\nGap of the whole slab: 4.77 ± 0.05 eV, against 5.09 in the blank. It is r²SCAN's mean of 3.68 eV, plus the 1.09 eV that HSE06 adds in 4 of the cells.\nIn r²SCAN the highest filled state lies 95% on O, with 33% in the two unmelted outer layers. In r²SCAN the lowest empty state lies 48% on Ta, 37% on O, 13% on Hf, with 12% in the two unmelted outer layers. A state's shares are as our DFT code divides it among the atoms, and another division would give other shares.\nEnergy to take in a cation from Ta₂O₅ (space group 15, relaxed in r²SCAN in VASP) and Y₂O₃ (space group 206, relaxed in r²SCAN in VASP): +0.07 ± 0.03 eV. It includes what the fast quench leaves in the glass.\nr²SCAN's root mean square force on the melted atoms was 0.18 eV/Å before it relaxed them. The largest force left in a cell has a median of 0.10 eV/Å, and is at most 0.93.", "run_times": ["melt and quench of 2 cells with the learned potential PET-MAD, 64 runs (170 atoms): 2,291 to 6,774 s each on 4 vCPUs (AMD EPYC, Intel Xeon).", "r²SCAN relaxation in our DFT code, 128 runs (170 atoms): 118 to 1,296 s each on 16 vCPUs (AMD EPYC, Intel Xeon).", "HSE06 single point in our DFT code, 4 runs (170 atoms): 442 to 1,157 s each on 16 vCPUs (AMD EPYC)."]}